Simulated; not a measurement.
{"formula": "Nb4RuIr3", "space_group": "Pmmm", "property": "orbital make-up of the electronic states", "method": {"name": "r²SCAN, with Löwdin's projections of the states", "program": "our DFT code", "known_error": "In our tests on 61 crystals, our DFT code and VASP agreed within 0.05 eV on a centre and 1 point on a share nine times in ten, but another choice of orbitals often changes a share by 10 to 60% of itself, and typically moves a centre by 0.1 eV, or by 0.3 for an early metal's d and 0.7 for a metal's p."}, "notes": ["Our DFT code projects the states on free atoms' orbitals, made orthogonal by Löwdin's method, and our own script averages over energy, so counts and shares are approximate.", "A shell's centre is the mean energy of the middle 80% of its filled states, over all its element's atoms, and its marks are the means around their 10% and 90% points. Its count includes its share of the bonds, so a formally empty shell has one too.", "Energies are from the Fermi level, and states are counted down to −12 eV, or −17 for Nb 4d. A shell may have gaps between its marks, so its centre is a mean and needn't be a level. Weight in a distant band can pull a mark far out, and the centre too.", "Densities of states are of both spins, and are converged to about 5%, except beside narrow peaks and in dips. Those at the Fermi level are averaged over about 0.1 eV, so beside a steep edge they take in its tail.", "The rest of the states lies in shells that aren't named, such as most elements' outer s, or in no orbital, as between the atoms. Most metals' empty p shells aren't projected on, so their neighbours' counts and shares take in part of that weight.", "These states are calculated without spin–orbit coupling, which would split Ir 5d."], "values": {"filled_shells": {"Nb 4d": {"electrons_per_atom": 4.1, "centre_eV": -2.7, "lower_mark_eV": -5.3, "upper_mark_eV": -0.4}, "Ru 4d": {"electrons_per_atom": 7.3, "centre_eV": -2.47, "lower_mark_eV": -4.6, "upper_mark_eV": -0.6}, "Ir 5d": {"electrons_per_atom": 7.9, "centre_eV": -3.25, "lower_mark_eV": -5.1, "upper_mark_eV": -1.1}}, "states_at_the_fermi_level_per_eV_per_atom": 0.83, "mean_states_per_eV_per_atom_in_ranges_from_the_fermi_level": {"−1.5 to 0 eV": 0.99, "−0.3 to 0 eV": 0.95, "0 to 0.3 eV": 0.78, "0 to 1.5 eV": 0.58}, "shares_at_the_fermi_level_percent": {"Nb 4d": 57, "Ir 5d": 20, "Ru 4d": 11, "the rest": 12}, "states_at_the_fermi_level_per_eV_per_atom_of_its_element": {"Nb 4d": 0.95, "Ru 4d": 0.72, "Ir 5d": 0.45}}, "structure": {"cell": {"a": 3.801, "b": 4.082, "c": 8.165}, "sites": [["Nb", "1a", 0, 0, 0], ["Nb", "1c", 0, 0, 0.5], ["Nb", "2r", 0, 0.5, 0.2493], ["Ru", "1f", 0.5, 0.5, 0], ["Ir", "1h", 0.5, 0.5, 0.5], ["Ir", "2s", 0.5, 0, 0.2524]], "relaxed_in": "r²SCAN", "starting_structure": "a calculated one from the Alexandria database"}, "ground_state": {"method": "r²SCAN", "program": "our DFT code", "energy_above_hull_meV_per_atom": 60, "magnetic_order": "none"}, "notes_on_the_results": {"notes": ["Within 1.5 eV of the Fermi level the density of states, per eV and atom and averaged over about 0.1 eV, is highest (1.26) at −0.50 eV. Within 1.5 eV of the Fermi level it is lowest (0.35) at +1.20 eV."]}, "run_times": {"this_property": ["Our DFT code, r²SCAN single point with density of states (8 atoms, 405 k-points, 2,176-point k-mesh for the density of states): 24 s on 16 vCPUs (AMD EPYC)."]}}